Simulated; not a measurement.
{"formula": "Ca3WO6", "space_group": "P2_1/c", "property": "dielectric response", "method": {"name": "r²SCAN perturbation theory, at 0 K", "program": "dft", "known_error": "In our tests against measurements, in r²SCAN, electronic permittivities under 5, in transition metals' compounds, were typically 10% off (4 crystals), and static ones from 20 to 40 were 16% off (20, mostly measured at room temperature)."}, "notes": ["The indices and the reflectance, at normal incidence, hold well below the gap and above the vibrations, and the polarisability is by Clausius and Mossotti's relation. A single permittivity is a mean over directions, and the single index and the reflectance follow from the mean electronic permittivity. The principal indices are listed lowest first, and the birefringence is their spread.", "Tensors have x along a and y in the plane of a and b, and a Born tensor is that of the atom at its site's listed position, with a row for each direction of the field. An element's sites are numbered in the structure's order.", "The listed frequencies are harmonic, at Γ and transverse, with each degenerate set given once. Stability away from Γ wasn't calculated.", "The values leave out spin–orbit coupling.", "The remaining notes are on the crystal's structure and ground state.", "A real form can lie above another if it is made at high pressure or temperature. DFT can also misrank two forms, as r²SCAN puts rutile above anatase, and hcp Co above bcc.", "In a wide-gap oxide of Ti, V, Nb, Ta, Mo or W, the gap in r²SCAN is typically 0 to 15% below the measured edge of absorption, by our tests."], "caution": "The crystal's structure or ground state is in some doubt; see the notes after the results.", "values": {"static_permittivity": 23.9, "electronic_permittivity": 4.04, "ionic_permittivity": 19.9, "refractive_index": 2.01, "principal_refractive_indices": [1.987, 2.021, 2.025], "birefringence": 0.038, "reflectance_below_the_gap": 0.113, "electronic_polarisability_Å3_per_formula_unit": 15.4, "static_permittivity_tensor": [[20.8, 0, -4.3], [0, 19.1, 0], [-4.3, 0, 32.0]], "electronic_permittivity_tensor": [[4.06, 0, 0.07], [0, 4.08, 0], [0.07, 0, 3.99]], "born_charges_e": [{"site": "Ca1", "mean": 2.87, "tensor": [[2.79, 0.31, -0.36], [-0.18, 3.03, 0.07], [0.33, 0.2, 2.8]]}, {"site": "Ca2", "mean": 2.44, "tensor": [[2.51, 0.1, 0.16], [0.2, 2.46, 0.1], [-0.06, 0.29, 2.35]]}, {"site": "W", "mean": 7.18, "tensor": [[7.29, 0.31, 0.25], [0.17, 7.14, -0.08], [0.09, -0.01, 7.1]]}, {"site": "O1", "mean": -2.48, "tensor": [[-3.26, 1.02, -0.37], [1.03, -2.44, 0.25], [-0.4, 0.16, -1.75]]}, {"site": "O2", "mean": -2.5, "tensor": [[-2.28, -0.99, -0.4], [-1.01, -3.38, -0.66], [-0.4, -0.67, -1.84]]}, {"site": "O3", "mean": -2.48, "tensor": [[-2.01, 0.01, 0.66], [0.08, -1.72, 0.4], [0.65, 0.4, -3.72]]}], "infrared_active_frequencies_cm-1": [77, 86, 117, 122, 135, 160, 171, 188, 190, 206, 215, 230, 244, 263, 265, 278, 278, 297, 304, 319, 341, 350, 356, 362, 406, 427, 454, 540, 546, 559, 583, 595, 614], "permittivity_that_each_adds": [0.27, 4.29, 0.05, 2.4, 0.24, 0.34, 0.36, 1.11, 1.68, 0.15, 0.07, 1.29, 1.34, 0.17, 0.07, 0.0, 0.04, 0.68, 0.08, 0.17, 1.13, 0.97, 0.92, 0.38, 0.11, 0.05, 0.01, 0.32, 0.53, 0.34, 0.04, 0.3, 0.0], "other_optical_frequencies_cm-1": [123, 141, 146, 191, 197, 212, 219, 252, 259, 262, 291, 306, 417, 433, 452, 465, 467, 485, 578, 606, 606, 682, 812, 812], "highest_polar_longitudinal_frequency_cm-1": 748}, "measured": ["The measured highest Raman-active phonon that isn't an LO mode is 811 cm⁻¹, by Raman scattering, on a powder (Andrews et al., Dalton Transactions, 2015).", "The measured static permittivity is about 15.3, by microwave dielectric measurement, on a polycrystal (Pang and Zhou, Journal of Materials Science Materials in Electronics, 2010).", "A measured frequency includes anharmonicity, which a harmonic one leaves out, and a mode that the measurement doesn't see can lie higher.", "A static permittivity can change greatly with temperature where a phonon is soft.", "Measured: highest zone-centre phonon 811 cm⁻¹ (powder, Raman).", "Measured: highest zone-centre phonon 810 cm⁻¹ (polycrystal, Raman)."], "structure": {"cell": {"a": 5.527, "b": 5.814, "c": 9.692, "beta": 124.47}, "sites": [["Ca", "2a", 0, 0, 0], ["Ca", "4e", 0.2265, 0.0585, 0.7431], ["W", "2d", 0.5, 0, 0.5], ["O", "4e", 0.1658, 0.1754, 0.4497], ["O", "4e", 0.2609, 0.7251, 0.4279], ["O", "4e", 0.3911, 0.0546, 0.2753]], "relaxed_in": "r²SCAN", "starting_structure": "a measured one from the Crystallography Open Database"}, "ground_state": {"method": "r²SCAN", "program": "dft", "energy_above_hull_meV_per_atom": 8, "magnetic_order": "none"}, "notes_on_the_results": {"notes": ["Of the 19.9 that the ions add to the mean permittivity, 4.29 comes from the vibration at 86 cm⁻¹ (kinetic energy 45% W, 37% O and 18% Ca), 2.40 from that at 122 cm⁻¹ (54% Ca, 27% W and 19% O) and 1.68 from that at 190 cm⁻¹ (52% Ca and 38% O). The lowest vibration that adds 0.1 or more is at 77 cm⁻¹ (58% W, 28% O and 15% Ca), and adds 0.27. The polar vibrations' mean frequency, weighted by what each adds and taken over inverse squares, is 141 cm⁻¹.", "The lowest optical vibration's kinetic energy is 58% W, 28% O and 15% Ca, and the highest one's 100% O.", "The structure's symmetry forbids piezoelectricity.", "The remaining notes are on the crystal's structure and ground state.", "The crystal lies 8 meV per atom above another structure of this formula, one from the Materials Project in space group R-3."]}, "run_times": {"this_property": ["r²SCAN DFPT Γ-point phonons, permittivity and Born charges with their ground state (20 atoms, 36 k-points, 144-point k-mesh for the field's response in a reduced basis): 11 min on 16 vCPUs (Intel Xeon)."]}}